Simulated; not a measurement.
{"fragment": "SiIN(C(CH3)(NCH3))(CH3)", "formula": "SiC4H9N2I", "face": "NiSi(010)", "about": "Part of a network of reactions for the thermal atomic layer deposition of NiSi on itself. The slab was cut from the crystal at rev-vdW-DF2's lattice (a = 5.156, b = 3.364, c = 5.600 Å), and is 6.7 Å thick, with its lowest 40% of atoms held and Ni and Si outermost. In rev-vdW-DF2 its surface energy is 16% above that of the lowest face that was tried, (111), at chemical potentials midway between those of the film's equilibria with its two neighbouring solids. In rev-vdW-DF2's tests of this slab with Cl, CO and an adatom, a finer k-mesh than the energies' moved an energy of adsorption by up to 0.01 eV (0.9%), a wider cell (where the site was the same) by 0.05 eV (3.9%), and more held layers by 0.03 eV (2.3%), where the percentages are of those energies' mean size. Large adsorbates in the wide cell also shift the top atoms sideways, by up to 0.5 Å, which those tests don't cover. ", "method": "Plane-wave PAW DFT. rev-vdW-DF2 made the structures and vibrations, from starts that learned potentials proposed, and r²SCAN+rVV10, optB88-vdW and RPBE are single points on those structures. optB88-vdW is close kin to rev-vdW-DF2, so their agreement shows little, and RPBE has no dispersion, so it binds large fragments too weakly. A star marks what is adsorbed. Each fragment is alone in its cell on a clean face, where a film that grows is crowded and rough. Energies are electronic, with no zero-point energy unless they say so. The slab is Ni40Si40, with its lowest 32 atoms held, in a cell of 1.16 nm² by 25 Å, with a dipole correction. Its k-mesh is 2×2 shifted for structures and 3×3 shifted for energies, which are extrapolated from a Gaussian smearing of 0.2 eV. Each energy had a search for lower electronic states. rev-vdW-DF2's also tested for a magnet, and the other methods have spin only where it found one. Free molecules and solids were relaxed in rev-vdW-DF2 too, in cells and meshes of their own, and each method has one cutoff for them and the slab. Atoms count as bonded within 1.22 times the sum of their covalent radii plus 0.1 Å, and hollows of different stacking aren't told apart. Wavenumbers are with the slab held still, so by the reduced mass the stretch of a bond to one of its atoms is too low, by up to about half where that atom is much the lighter.", "search": "The learned potential PET-MAD relaxed 112 starts, which were made by docking it at random sites. It then tried 96 changes to the lowest. Another learned potential relaxed 144 more starts. DFT relaxed 5 of the proposed structures.", "known_errors": ["Against 9 binding energies of H, O and small molecules on Ru, Rh and Ir, derived from measurements, the mean absolute error was 0.33 eV (29% of the mean size) in rev-vdW-DF2, 0.49 (43%) in r²SCAN+rVV10, 0.33 (29%) in optB88-vdW and 0.29 (25%) in RPBE. In rev-vdW-DF2, all of them were too strong. RPBE's error is mostly that of NH₃ and two alkanes, which it binds too weakly or not at all. In rev-vdW-DF2, 7 differences between them of over 0.2 eV (0.61 on average) were 25% off, and 100% had the right sign. So rev-vdW-DF2 missed our pass mark (0.2 eV and 25%, with differences under 50% off and 85% right in sign). Trends between faces are barely tested. No measured case had a halogen, a precursor or a large ligand, or was on Mo or a compound.", "A random 75 early fragments were searched again, about three times as hard and from another seed. In rev-vdW-DF2 that found a state over 0.1 eV lower (3% of a mean formation energy) in 6 of them, by at most 0.8 eV. The larger ones among them had had about 50 to 65 starts on PET-MAD, where later ones have 112."], "first_starts_that_became_something_else_on_PET-MAD": {"SiN(C(CH3)(NCH3))(CH3)* + I*": 25, "Me-amd* + SiI*": 4, "cyclo[C(CH3)N(CH3)SiN(CH3)]* + I*": 3, "Me-amd* + I* + Si*": 3, "others": 6}, "formation_energy_eV": {"reaction": "4 CH4(g) + 2 NH3(g) + SiH4(g) + HI(g) → SiIN(C(CH3)(NCH3))(CH3)* + 9 H2(g)", "rev-vdW-DF2": 0.85, "r²SCAN+rVV10": 1.08, "optB88-vdW": 0.74, "RPBE": 3.7, "range": "2.96 eV, 186% of their mean size (0.34 eV without RPBE)", "signs": "agree"}, "in_rev-vdW-DF2": {"bonded": "N to 1 Si; C to 1 Si; Si to 1 Ni and 2 Si", "bonds_to_the_slab_Å": {"N5–Si(s)": [1.76], "C6–Si(s)": [1.96], "Si16–Ni(s)": [2.31], "Si16–Si(s)": [2.35, 2.67]}, "own_bonds_Å": {"C1–N5": 1.47, "N5–C6": 1.47, "C6–C7": 1.53, "C6–N11": 1.48, "N11–C12": 1.46, "N11–Si16": 1.76, "Si16–I17": 2.55}, "bader_charge_e": -1.21, "bader_charges_e": {"C1": 0.32, "N5": -1.37, "C6": 0.05, "C7": 0.01, "N11": -1.4, "C12": 0.34, "Si16": 1.21, "I17": -0.47}, "work_function_eV": {"clean": 5.01, "with_it": 4.63}, "d_band_centre_of_the_bonded_atoms_when_clean_eV": -1.77, "largest_move_of_a_slab_atom_Å": 0.36, "poses_and_their_eV_above_it_on_the_structures_mesh": [["N to 1 Si; C to 1 Si; Si to 1 Ni and 2 Si", 0.0], ["N to 1 Si; C to 1 Si; N to 1 Ni; Si to 2 Ni and 1 Si", 0.06], ["N to 1 Ni and 1 Si; C to 1 Si; Si to 2 Ni and 1 Si", 0.16], ["N to 1 Si; C to 1 Si; Si to 2 Ni and 1 Si", 0.25], ["N to 1 Si; C to 1 Ni; Si to 2 Si; I to 1 Ni", 0.41]], "structure_Å": "C1 0.00 0.00 2.80; H2 -0.79 -0.72 3.07; H3 0.22 0.61 3.69; H4 0.91 -0.57 2.54; N5 -0.38 0.83 1.65; C6 -1.42 1.85 1.83; C7 -2.50 1.40 2.82; H8 -3.33 2.12 2.82; H9 -2.10 1.33 3.84; H10 -2.91 0.41 2.53; N11 -0.87 3.18 2.21; C12 0.19 3.26 3.21; H13 1.07 2.67 2.89; H14 0.51 4.31 3.31; H15 -0.15 2.91 4.20; Si16 -1.62 4.61 1.50; I17 -2.15 6.24 3.38; Si(s) 0.09 0.29 0.04; Si(s) -2.18 2.40 0.11; Si(s) 0.07 5.35 0.05; Ni(s) -3.40 4.32 0.04"}, "run_times": ["a search for a fragment's poses with the learned potential PET-MAD (97 atoms): 698 s on 16 vCPUs (Intel Xeon).", "relaxations with a learned potential, and not DFT (97 atoms): 35 s on one shared H100.", "rev-vdW-DF2 relaxation of a slab, 6 runs (80 to 97 atoms): 40 to 456 s each on 16 vCPUs (AMD EPYC, Intel Xeon).", "rev-vdW-DF2 single point on a slab, with a search for lower electronic states, 4 runs (80 to 97 atoms): 38 to 545 s each on 16 vCPUs (AMD EPYC, Intel Xeon).", "r²SCAN+rVV10 single point on a slab, with a search for lower electronic states, 2 runs (80 to 97 atoms): 449 to 477 s each on 16 vCPUs (Intel Xeon).", "optB88-vdW single point on a slab, with a search for lower electronic states, 2 runs (80 to 97 atoms): 35 to 119 s each on 16 vCPUs (AMD EPYC).", "RPBE single point on a slab, with a search for lower electronic states, 2 runs (80 to 97 atoms): 28 to 43 s each on 16 vCPUs (AMD EPYC).", "rev-vdW-DF2 force constants of an adsorbate by finite differences in the DFT code, 3 runs (97 atoms): 590 to 876 s each on 16 vCPUs (Intel Xeon)."]}